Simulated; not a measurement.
{"material": "a (100) superlattice of rutile TiO₂ and SnO₂, with 2 and 2 planes of cations in turn, stress-free", "wanted": "its permittivity, soft modes and gap, as a capacitor's dielectric", "series": ["a (hkl) superlattice of rutile TiO₂ and SnO₂, with 2 and 2 planes of cations in turn, stress-free: the layers' plane changes", "a (100) superlattice of rutile TiO₂ and SnO₂, stress-free: the number of planes of each changes", "a (100) superlattice of rutile TiO₂ and another oxide, with 2 and 2 planes of cations in turn, stress-free: that oxide changes"], "method": "Plane-wave PAW DFT in VASP 6.6.1 (a patched build, r10), at 0 K and without spin, in a neutral periodic cell, Ti₄Sn₄O₁₆. It has a cutoff of 600 eV, mostly the GW potentials, a correction for Pulay stress, and 12 k-points, moved a quarter of a step off Γ. The learned potential PET-MAD searched for distortions from 34 shaken starts, and PBEsol relaxed its lowest 2 minima and went on from the lowest. Each functional relaxed the atoms and the lattice itself, and went on downhill wherever a vibration at Γ was unstable, alone or with a strain, whose stiffness was taken from the learned potential. So only distortions with this cell's period were tried. Force constants are by central differences: along all 69 directions in PBEsol, and along the soft and polar ones (11 in r²SCAN+rVV10 and 11 in the LDA) in the others, with PBEsol's between the rest. Optical permittivities and Born charges are by perturbation theory, which VASP doesn't have for meta-GGAs. So each permittivity that is labelled r²SCAN+rVV10 has that functional's structure and forces, but PBEsol's optical part and Born charges on that structure. For fields of 1 MV/cm, the atoms are relaxed at fixed strain under the field's forces on their zero-field Born charges, with the symmetry that the field leaves. Gaps are on a finer mesh through Γ. A hybrid's is for the r²SCAN+rVV10 structure, as PBEsol's gap there plus the hybrid's change from it on a coarse mesh. The dielectric-dependent hybrid is PBE0 with its share of exact exchange set to 1 over PBEsol's mean optical permittivity there.", "definitions": "Permittivities are relative and at fixed strain, for one domain with classical ions at 0 K, and have no part from moving walls, hopping defects or carriers. a, b and c are the conventional axes of the ideal rutile structure, as this cell deforms them. Where it shears them, values along a, b and c are along the three perpendicular directions that lie nearest to them. A mean is a third of the trace. A numerical range is for every force constant being 0.1 eV/Å² stiffer or softer, and a permittivity is given as over a value where a direction that carries a dipole is too flat to resolve. The permittivity between two fields is the change in electric displacement over the change in field, each applied to the relaxed cell. An axis's soft mode is the lowest transverse vibration that gives at least a tenth of the ions' permittivity along it, or else the one that gives most. Where several give about a tenth, a slight change in the forces can change which that is. A negative frequency is an imaginary one. A polar distortion is one that allows a polarisation which the ions on their ideal sites wouldn't, and may be only a dopant's off-centring. Shifts are from the nearest ideal sites, less the anions' mean shift. Their polarisation has no part from the electrons, and includes that of the atoms that move around a dopant or vacancy, which isn't ferroelectricity. Space groups hold within 0.012 Å, and coordinations are Hoppe's effective ones. A cell's framework is the bonds of the cations on Ti's sites, up to 1.3 times each one's mean length. The cell counts as its phase while it keeps most of the ideal framework's bonds, gains few others, and keeps roughly its shape, so it may be tilted, distorted, or rebuilt around a dopant.", "known_errors": ["Against measurements, where the first method is judged by marks that were set beforehand. In these checks alone, a cell with any polar distortion counts as having a 1/ε of 0, since none of the measured crystals is ferroelectric.", "1/ε of rutile, anatase, SnO₂ and GeO₂ at room temperature, in r²SCAN+rVV10, PBEsol and the LDA: 7 values are off by a mean 27%, 31% and 21%, or with signs −23%, −31% and −19% (mark 20%). That misses.", "1/ε of rutile, titanates and BaZrO₃ under 50 K, in r²SCAN+rVV10, PBEsol and the LDA: 6 values are off by a mean 32%, 49% and 31%, or with signs −27%, −49% and −2.7% (mark 20%). That misses.", "1/ε between undoped oxides or their axes, in r²SCAN+rVV10, PBEsol and the LDA: 20 changes are off by 23%, 24% and 26% of their mean size (mark 50%); the sign is right in 20, 20 and 20 of 20 (mark 80%). That passes. Scored again afterwards, with each polar cell's own permittivity: 20 changes are off by 24%, 26% and 26% of their mean size; the sign is right in 20, 19 and 20 of 20.", "SrTiO₃'s permittivity between ±1 MV/cm at room temperature, from a fit that is probably extrapolated, and which of two directions in rutile a field lowers more, in r²SCAN+rVV10, PBEsol and the LDA: 1 value is off by 39%, 54% and 17%, or with signs 39%, 54% and 17% (mark 30%); the sign is right in 1, 1 and 1 of 1 (mark 100%). That misses.", "Undoped oxides' soft modes at room temperature, in r²SCAN+rVV10, PBEsol and the LDA: 11 values are off by a mean 17%, 27% and 15%, or with signs −14%, −27% and −9% (mark 15%). That misses.", "Undoped oxides' lattice constants at room temperature, in r²SCAN+rVV10, PBEsol and the LDA: 12 values are off by a mean 0.2%, 0.3% and 1.2%, or with signs −0.2%, −0.3% and −1.2% (mark 0.5%). That passes.", "Undoped oxides' optical permittivity, which for the first method is PBEsol's on its structure, in r²SCAN+rVV10, PBEsol and the LDA: 7 values are off by a mean 15%, 16% and 15%, or with signs 15%, 16% and 15% (mark 10%). That misses.", "Undoped oxides' gaps, mostly optical ones, in HSE06, the dielectric-dependent hybrid, r²SCAN+rVV10, PBEsol and the LDA: 18 values are off by a mean 8%, 6%, 29%, 42% and 40%, or with signs −2.6%, 3.0%, −29%, −42% and −40% (mark 10%); 11 changes are off by 38%, 20%, 38%, 48% and 43% of their mean size (mark 50%); the sign is right in 10, 11, 10, 9 and 10 of 11 (mark 80%). That passes.", "No superlattice has a check against measurements.", "Undoped rutile TiO₂ is much too soft here. Its permittivity in r²SCAN+rVV10 is about 270 along a and 440 along c, against a measured 90 and 167 at room temperature, and 115 and 251 at 4 K (Samara and Peercy). So it probably turns polar too readily with strain or dopants. In PBEsol even the stress-free crystal distorts, by its vibration at (½, ½, ¼), which the real one doesn't.", "A ferroelectric cell's permittivity is that of one frozen domain. So a dopant or strain that makes it more polar can lower it here, and yet raise it at room temperature, by bringing the Curie point nearer. No such permittivity has a check against measurements.", "A finer k-mesh moved a soft mode's force constant by up to 0.1 eV/Å² in rutile, anatase and SrTiO₃, which is about 3% of a permittivity of 100, and 30% of one of 1,000. Equivalent axes can differ by as much. Four cases were repeated whole on finer meshes, which moved their gaps by under 1%.", "In the first 63 repeats in Quantum ESPRESSO, with other potentials, PBEsol's 1/ε differed by a median 3%. Soft crystals differed more: KTaO₃'s permittivity was about 330 here and 2,500 there, and BaO's 109 and 75.", "The learned potential slightly favours polar forms. Of the first 135 cells that were searched again from another seed, two ended lower, by 1 and 4 meV per formula unit. "], "doubts": ["Some of these results are doubtful; see the notes after them."], "static_permittivity_normal_to_the_layers": {"r²SCAN+rVV10": 20.8, "PBEsol": 21.8, "LDA": 21.2}, "static_permittivity_along_a_b_c": {"r²SCAN+rVV10": [20.8, 31.5, 52.0], "PBEsol": [21.8, 32.2, 36.1], "LDA": [21.2, 32.4, 58.7]}, "mean_static_permittivity": {"r²SCAN+rVV10": 34.7, "PBEsol": 30.0, "LDA": 37.4}, "principal_static_permittivities": {"r²SCAN+rVV10": [20.8, 30.9, 52.5], "PBEsol": [21.8, 31.1, 37.2], "LDA": [21.2, 32.1, 59.0]}, "optical_permittivity_along_a_b_c": {"PBEsol on the r²SCAN+rVV10 structure": [5.35, 5.57, 6.17], "PBEsol": [5.32, 5.53, 6.0], "LDA": [5.31, 5.55, 6.17]}, "normal to the layers": {"static_permittivity's_numerical_range": {"r²SCAN+rVV10": [20.6, 21.0], "PBEsol": [21.6, 22.0], "LDA": [21.1, 21.4]}, "permittivity_between_fields_of_±1_MV_per_cm": {"r²SCAN+rVV10": 20.7, "PBEsol": 21.8, "LDA": 21.2}, "polarisation_gained_in_each_field_uC_per_cm2": {"r²SCAN+rVV10": [1.75, 1.75], "PBEsol": [1.84, 1.84], "LDA": [1.79, 1.79]}, "energy_stored_in_each_field_J_per_cm3": {"r²SCAN+rVV10": [0.87, 0.87], "PBEsol": [0.92, 0.92], "LDA": [0.9, 0.9]}}, "soft_mode_along_a_b_c_per_cm": {"r²SCAN+rVV10": [228, 215, 111], "PBEsol": [216, 206, 114], "LDA": [223, 212, 105]}, "its_share_of_the_ions'_permittivity": {"r²SCAN+rVV10": [0.15, 0.16, 0.42], "PBEsol": [0.18, 0.13, 0.13], "LDA": [0.24, 0.28, 0.44]}, "the_cell's_lowest_and_highest_optical_vibration_per_cm": {"PBEsol": [103, 788]}, "gap_eV": {"r²SCAN+rVV10": 2.54, "PBEsol": 2.14, "LDA": 2.09, "HSE06": 3.76, "dielectric-dependent hybrid": 3.78}, "dielectric-dependent_hybrid's_share_of_exact_exchange": 0.176, "space_group": {"r²SCAN+rVV10": "Pc, with a polar distortion", "PBEsol": "Pc, with a polar distortion", "LDA": "Pc, with a polar distortion"}, "a_b_c_A": {"r²SCAN+rVV10": [4.675, 4.669, 3.086], "PBEsol": [4.693, 4.685, 3.09], "LDA": [4.65, 4.642, 3.062]}, "angles_deg": {"r²SCAN+rVV10": [90.0, 90.0, 90.0], "PBEsol": [89.9, 90.0, 90.0], "LDA": [90.0, 90.0, 90.0]}, "volume_per_formula_unit_A3": {"r²SCAN+rVV10": 33.68, "PBEsol": 33.97, "LDA": 33.05}, "mean_polar_shift_of_Ti_along_a_b_c_A": {"r²SCAN+rVV10": [0.0, -0.009, 0.142], "PBEsol": [0.0, -0.011, 0.174], "LDA": [0.0, -0.008, 0.132]}, "polarisation_of_the_ions'_shifts_by_formal_charges_uC_per_cm2": {"r²SCAN+rVV10": 13.6, "PBEsol": 16.6, "LDA": 12.8}, "what_explains_them_in_r²SCAN+rVV10": {"by_element": {"Ti": {"mean_bond_A": 1.955, "shortest_bond_A": 1.877, "coordination": 5.6, "largest_shift_A": 0.15, "mean_PBEsol_born_charge_along_a_b_c_e": [4.77, 5.74, 6.81]}, "Sn": {"mean_bond_A": 2.047, "shortest_bond_A": 2.033, "coordination": 6.0, "largest_shift_A": 0.06, "mean_PBEsol_born_charge_along_a_b_c_e": [5.08, 4.5, 4.4]}, "O": {"largest_shift_A": 0.1, "mean_PBEsol_born_charge_along_a_b_c_e": [-2.46, -2.56, -2.8]}}, "framework's_bonds": {"ideal": 48, "lost": 0, "new": 0}, "valence_edge": {"over_the_mean_potential_at_the_oxygen_cores_eV": 122.66, "elements'_shares": {"O": 0.99}}, "conduction_edge": {"over_the_mean_potential_at_the_oxygen_cores_eV": 125.2, "elements'_shares": {"Ti": 0.75, "O": 0.15, "Sn": 0.1}}}, "changes": {"from": "rutile TiO₂, stress-free", "1000 over the mean static permittivity": {"r²SCAN+rVV10": 25.7, "PBEsol": 31.2, "LDA": 22.6, "methods_agree_on_the_sign": "yes"}, "the gap, in eV": {"r²SCAN+rVV10": 0.33, "PBEsol": 0.27, "LDA": 0.25, "HSE06": 0.36, "dielectric-dependent hybrid": 0.78, "methods_agree_on_the_sign": "yes"}}, "r²SCAN+rVV10_structure": {"cell_A": [[0.0, 4.669, 0.002], [0.0, 0.002, 6.171], [9.35, 0.0, 0.0]], "fractional_positions": {"Ti": "0.9982 0.0191 0.0063; 0.4982 0.2691 0.2437; 0.9982 0.5191 0.0063; 0.4982 0.7691 0.2437", "Sn": "0.0017 0.9963 0.4939; 0.5017 0.2463 0.7561; 0.0017 0.4963 0.4939; 0.5017 0.7463 0.7561", "O": "0.3026 0.9960 0.1506; 0.6859 0.9963 0.3386; 0.8026 0.2460 0.0994; 0.2049 0.2461 0.3926; 0.3026 0.4960 0.1506; 0.6859 0.4963 0.3386; 0.8026 0.7460 0.0994; 0.2049 0.7461 0.3926; 0.3067 0.9962 0.6531; 0.7049 0.9961 0.8574; 0.8067 0.2462 0.5969; 0.1859 0.2463 0.9114; 0.3067 0.4962 0.6531; 0.7049 0.4961 0.8574; 0.8067 0.7462 0.5969; 0.1859 0.7463 0.9114"}}, "notes_on_the_results": {"doubts": ["In r²SCAN+rVV10, PBEsol and the LDA the cell is polar, so its permittivity may be a frozen ferroelectric's, and far from that at room temperature."]}, "run_times": ["a search with the learned potential PET-MAD, 3 runs (24 atoms): 56 to 64 s each on 16 vCPUs (AMD EPYC, Intel Xeon).", "PBEsol relaxation in VASP, 9 runs (24 atoms): 154 to 585 s each on 16 vCPUs (AMD EPYC, Intel Xeon).", "PBEsol forces on displaced atoms in VASP, 12 runs (24 atoms): 512 to 1,042 s each on 16 vCPUs (AMD EPYC, Intel Xeon).", "r²SCAN+rVV10 relaxation in VASP, 5 runs (24 atoms): 730 to 1,492 s each on 16 vCPUs (AMD EPYC).", "PBEsol permittivity and Born charges by perturbation theory in VASP, 4 runs (24 atoms): 1,154 to 1,533 s each on 16 vCPUs (AMD EPYC).", "r²SCAN+rVV10 forces on displaced atoms in VASP, 7 runs (24 atoms): 714 to 1,312 s each on 16 vCPUs (AMD EPYC, Intel Xeon).", "r²SCAN+rVV10 relaxation under constant forces in VASP (24 atoms): 1,198 s on 16 vCPUs (Intel Xeon).", "r²SCAN+rVV10 levels on a fine mesh in VASP (24 atoms): 876 s on 16 vCPUs (AMD EPYC).", "PBEsol relaxation under constant forces in VASP (24 atoms): 222 s on 16 vCPUs (AMD EPYC).", "PBEsol levels on a fine mesh in VASP, 4 runs (24 atoms): 229 to 476 s each on 16 vCPUs (AMD EPYC, Intel Xeon).", "LDA relaxation in VASP, 3 runs (24 atoms): 320 to 877 s each on 16 vCPUs (AMD EPYC).", "LDA forces on displaced atoms in VASP, 3 runs (24 atoms): 286 to 644 s each on 16 vCPUs (AMD EPYC, Intel Xeon).", "LDA permittivity and Born charges by perturbation theory in VASP (24 atoms): 1,341 s on 16 vCPUs (AMD EPYC).", "LDA relaxation under constant forces in VASP (24 atoms): 124 s on 16 vCPUs (Intel Xeon).", "LDA levels on a fine mesh in VASP (24 atoms): 436 s on 16 vCPUs (AMD EPYC).", "HSE06 single point in VASP, 3 runs (24 atoms): 648 to 890 s each on 32 vCPUs (AMD EPYC, Intel Xeon).", "dielectric-dependent hybrid single point in VASP (24 atoms): 623 s on 32 vCPUs (AMD EPYC)."]}